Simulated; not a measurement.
{"property": "capture of carriers at a defect's level", "host": "crystalline InGaZnO₄, with Ga and Zn ordered in rows", "formula": "InGaZnO4", "space_group": "P2/m", "defect": "Li on a site of Zn next to Li on a site of Zn", "symbol": "Li_Zn–Li_Zn", "level": "(+1/0)", "series": ["Capture at the levels of Li_Zn–Li_Zn in crystalline InGaZnO₄, with Ga and Zn ordered in rows", "Capture at the (+1/0) level of Li_Zn in crystalline InGaZnO₄, with Ga and Zn ordered in rows, alone and with a neighbouring defect"], "method": "Every value is calculated by DFT, and not measured, in our plane-wave PAW DFT code. Each is under its method's name: the screened hybrid HSE06; DD-r²SCAN, which is r²SCAN with a share of 1/ε∞ = 0.247 of unscreened exact exchange; the middle-range hybrid HISS; or plain r²SCAN, whose gap is too narrow. The cell has 168 sites, on r²SCAN's lattice, with one mean-value k-point and smooth cutoffs centred on 510 eV (HSE06 and HISS) and 540 eV (DD-r²SCAN and r²SCAN). Each charge's start came from a search of many sites, shapes and spins in r²SCAN and HSE06, on an earlier build. HSE06 relaxed those starts. To find two states that a downhill path joins, one charge's structure is then given the other charge and relaxed. Each method relaxed both states at those spins, and followed each along the line through the minima, with closed shells kept unpolarised. Lower electronic states were searched for at both minima's structures, and not at the other points. The points take a looser SCF tolerance than the default, which moved a test's energy by under 0.2 meV. Where the carrier leaves its orbital on the defect, the difference of the two curves is extended as a straight line. Levels have Kumagai and Oba's correction (Phys. Rev. B 89, 195205), and count from that method's own band edges. The ions beyond the cell are added, as a second vibration that a point charge displaces, to the relaxation energies, Huang–Rhys factors, light, barriers and cross-sections. Cross-sections follow Alkauskas, Yan and Van de Walle (Phys. Rev. B 90, 075202), on each method's anharmonic curves. All take HSE06's electron–phonon coupling with the bands within 26 meV of the edge, uncorrected for the cell's charge, and a point charge's Sommerfeld factor at HSE06's harmonic mean mass. That analysis is by our own code. There is no spin–orbit coupling, dispersion term, vibrational entropy or narrowing of the gap by vibrations.", "lab_check": {"result": "This kind missed most of the marks that were set before it was compared with measurements. Only its levels passed. The figures are HSE06's, mostly for Si, Ge and GaN, and no gate oxide or silicon nitride was checked.", "levels": "Passed in HSE06 and DD-r²SCAN, and missed in the other two. 55 of 57 were found, and missed by 0.13 eV on average (10% of the gap), and by up to 0.67. DD-r²SCAN's missed by 0.13, HISS's by 0.18 and r²SCAN's by 0.28. Differences within a host missed by 0.14 eV, which is 90% of their mean size, though those over 0.2 eV had the right sign in 93% of pairs. The only three in oxides (Ga₂O₃ and ZnO) were all about 0.4 eV too shallow (34 to 71% of their depth). HSE06's gaps of GaN and AlN are 8% too narrow, and the other hybrids' 5 to 16% too wide. Oxides' gaps may be further off.", "relaxation_energies": "Missed. 20 were too large by 0.17 eV on average (53% of the measured mean), as an offset and not a factor, and the other hybrids' were larger still. In GaN about 0.07 eV of that comes from how the measured ones are defined. Changes within a host were good to 28%, and those over 0.1 eV had the right sign in 96% of pairs. Ten phonon energies were 37% too low, largely as they leave out the ions beyond the cell.", "light": "Missed. All 16 energies were too low, by 0.45 eV on average (17%; DD-r²SCAN's missed by 12% and HISS's by 11%) and by up to 1.3 in ZnO, though changes over 0.2 eV within a host all had the right sign. Ten widths in GaN were within 11% on average, but their order was unreliable.", "cross_sections": "Missed badly. 30 of 44 got a value. The 16 that release under three times their relaxation energy were off by a median factor of 10, and by up to 10⁵. The other 14 were off by a median factor of about 6,000, and by up to 10¹⁰ or more, nearly all too low, as were all 7 at attractive centres.", "barriers": "Missed. The cross-sections' own had a value for only 11, which missed by 0.02 eV on average, or as much as their size. Of the 16 classical barriers on the curves, 8 were under 0.1 eV, and the rest were 0.12 to 2.3 eV. So a high barrier or a small cross-section here doesn't show that the real capture is slow."}, "known_error": "A random sample, of 69 levels of 25 defects, was repeated in HSE06 in a cell about twice as large, at one k-point. In gaps over 2 eV the levels moved by 0.3% of the gap on average, the relaxation energies by 1.5% of their mean and the barriers by 5% of theirs. In narrower gaps those were 1.3%, 7% and 27%, the last mostly in a few cases. Cross-sections typically moved under twofold, but at worst by over 10⁵ (in Ge). By the later, fuller set of those repeats, about one in nine distances between the minima, and one in seven Huang–Rhys factors, moved by 10% or more. Searching 26 crossings in all coordinates changed their barriers by about 20% of their mean, and lowered 5 by over 0.1 eV. In a small cell, VASP's HSE06 repeated 172 sums of the two relaxation energies to 0.3% of their mean in the wider gaps, and to 0.5% in the narrower. In one more it ended in another electronic state, and was 55% higher. A barrier that rests on an extended curve is rough. Searching 61 defects again, with three times the random moves, found a lower state at 7 of their 183 stable charges (4%).", "definitions": "Q is the mass-weighted distance along the straight line from the higher charge's minimum (x = 0) to the lower's (x = 1). A charge's relaxation energy is its energy at the other's structure above its own minimum. Its phonon energy is from the cell's curvature along Q about that minimum, and its Huang–Rhys factor counts the phonons in its relaxation. A barrier on the curves is the least classical energy at which the two states meet, with the carrier at its band's edge. Tunnelling or a crossing off the line can make a real activation energy far lower, and a repulsive centre's field adds to it. Marcus's is (released − λ)²/4λ, for the mean relaxation energy λ, where the two are within twofold. A capture is inverted if it releases more than the final charge's relaxation energy. Light's energies are vertical ones, between the level and that band's edge. They're given where they lie in the gap and both charges keep the carrier on the defect, and don't show that it glows. A width is at half height, for a Gaussian. It takes one vibration along the line for all those in the cell, and so is narrower than they would give wherever soft and stiff ones both take part. A cross-section is for direct capture by many phonons alone, into one final structure, and is the coefficient over √(3kT/m), with the density-of-states mass. It leaves out capture through excited or hydrogen-like states, other vibrations, Auger capture and light, so a real one can be far larger. The carrier is taken to be in its band, though many oxides trap holes by themselves. A host's atom between the sites, with an empty site beside it, has sometimes just swung aside by about 1 Å, with its bonds whole. A small v is a vacancy.", "notes_with_values_in_HSE06_unless_they_name_another_method": ["Some of these results are doubtful; see the notes after them."], "band_gap_eV": {"HSE06": 3.02, "DD-r²SCAN": 4.08, "HISS": 4.04, "r²SCAN": 1.79}, "level_above_valence_band_eV": {"HSE06": 0.42, "DD-r²SCAN": 1.09, "HISS": 0.98}, "distance_between_the_minima_u½Å": {"HSE06": 4.08, "DD-r²SCAN": 4.31, "HISS": 4.38}, "longest_move_of_an_atom_Å": {"HSE06": 0.28, "DD-r²SCAN": 0.3, "HISS": 0.31}, "part_of_each_relaxation_energy_from_ions_beyond_the_cell_eV": 0.26, "states": [{"charge": 1, "net_spin_μB": 1, "structure_in_HSE06": "One O lies between the sites, with 1 O at 1.46 Å, 1 Li at 1.89 Å and 1 In at 2.15 Å. One Li lies 0.42 Å from a 5-fold site of Zn, with 5 O at 1.86 to 2.01 Å. One Li lies on a 5-fold site of Zn, with 4 O at 1.90 to 2.03 Å. A 4-fold site of O is empty, 1.17 Å from the O, 2.39 Å from the Li and 5.03 Å from the Li.", "relaxation_is_a_rough_one_from_an_extended_curve_in": "HSE06, DD-r²SCAN and HISS", "relaxation_energy_eV": {"HSE06": 1.17, "DD-r²SCAN": 1.36, "HISS": 1.5}, "phonon_energy_meV": {"HSE06": 23, "DD-r²SCAN": 24, "HISS": 25}, "Huang_Rhys_factor": {"HSE06": 43.0, "DD-r²SCAN": 49.0, "HISS": 54.0}}, {"charge": 0, "net_spin_μB": 0, "structure_in_HSE06": "One O lies between the sites, with 1 O at 1.47 Å, 1 Li at 1.90 Å and 1 In at 2.14 Å. One Li lies 0.43 Å from a 5-fold site of Zn, with 5 O at 1.89 to 2.05 Å. One Li lies on a 5-fold site of Zn, with 4 O at 1.90 to 2.00 Å. A 4-fold site of O is empty, 1.19 Å from the O, 2.39 Å from the Li and 5.01 Å from the Li.", "relaxation_energy_eV": {"HSE06": 1.26, "DD-r²SCAN": 1.4, "HISS": 1.48}, "phonon_energy_meV": {"HSE06": 27, "DD-r²SCAN": 27, "HISS": 27}, "Huang_Rhys_factor": {"HSE06": 41.0, "DD-r²SCAN": 46.0, "HISS": 48.0}}], "electron_capture": {"reaction": "Li_Zn–Li_Zn(+1) + e⁻ → Li_Zn–Li_Zn(0)", "centre": "attractive", "energy_released_eV": {"HSE06": 2.6, "DD-r²SCAN": 2.99, "HISS": 3.07}, "Marcus's_barrier_eV": {"HSE06": 0.4, "DD-r²SCAN": 0.47, "HISS": 0.42}, "emitted_light_eV": {"HSE06": 1.34, "DD-r²SCAN": 1.6, "HISS": 1.59}, "its_width_at_0_K_eV": {"HSE06": 0.45, "DD-r²SCAN": 0.46, "HISS": 0.48}, "doubts_on_the_cross_section": "An attractive centre often captures much faster through its hydrogen-like states.", "direct_multiphonon_cross_section_at_300_K_cm²": {"HSE06": 2e-20, "DD-r²SCAN": 3.5e-22, "HISS": 1.1e-21}, "its_range_among_the_hybrids_in_decades": 1.8, "in_HSE06": {"coupling_eV_per_u½Å": 0.02, "coupling_taken_at": "Li_Zn–Li_Zn(+1)", "Sommerfeld_factor_at_300_K": 6.9, "coefficient_at_300_K_cm³_per_s": 4.6e-13, "cross_section_cm²": {"150 K": 1.5e-21, "450 K": 1.8e-19}, "its_activation_energy_near_300_K_eV": 0.13}}, "hole_capture": {"reaction": "Li_Zn–Li_Zn(0) + h⁺ → Li_Zn–Li_Zn(+1)", "centre": "neutral", "energy_released_eV": {"HSE06": 0.42, "DD-r²SCAN": 1.09, "HISS": 0.98}, "barrier_rests_on_an_extended_curve_in": "HSE06, DD-r²SCAN and HISS", "barrier_on_the_curves_eV": {"DD-r²SCAN": 0.02, "HISS": 0.06}, "Marcus's_barrier_eV": {"HSE06": 0.13, "DD-r²SCAN": 0.02, "HISS": 0.04}, "absorbed_light_that_frees_the_carrier_eV": {"HSE06": 1.68, "DD-r²SCAN": 2.48, "HISS": 2.46}, "direct_multiphonon_cross_section_at_300_K_cm²": {"HSE06": 6.1e-18, "DD-r²SCAN": 8.1e-16, "HISS": 1.8e-16}, "its_range_among_the_hybrids_in_decades": 2.1, "in_HSE06": {"coupling_eV_per_u½Å": 0.0049, "coupling_taken_at": "Li_Zn–Li_Zn(+1)", "Sommerfeld_factor_at_300_K": 1.0, "coefficient_at_300_K_cm³_per_s": 5e-11, "cross_section_cm²": {"150 K": 4.2e-19, "450 K": 1.8e-17}, "its_activation_energy_near_300_K_eV": 0.08}}, "agreement_between_methods": {"the_level_lies": {"in the gap's lower half": "HSE06, DD-r²SCAN and HISS"}, "the_lower_barrier_on_the_curves_is": {"the hole's": "HSE06, DD-r²SCAN and HISS"}, "the_electron's_capture_is": {"inverted": "HSE06, DD-r²SCAN and HISS"}, "the_hole's_capture_is": {"not inverted": "HSE06, DD-r²SCAN and HISS"}, "range_of_λ_among_the_hybrids_as_percent_of_its_mean": 20}, "atoms_in_HSE06": {"orbital_that_takes_the_carrier": "By Löwdin's projections at x = 0.5 and one k-point, which can make like atoms differ, it has 62% on O6 (mostly p) and 10% on O10 (mostly p), and 4% on the half of the atoms that is furthest from the defect.", "bonds_and_near_distances_that_change_most_Å_from_+1_to_0": ["Ga1–O6 2.640 → 2.097", "Ga1–O11 1.843 → 1.974", "Ga3–O12 2.250 → 2.375", "O6–Zn1 2.028 → 1.940", "O10–Zn2 2.037 → 1.961", "Ga2–O6 1.901 → 1.834"], "columns": "atom | place at x = 0, in Å from the defect's middle | move to x = 1, in Å | moments at x = 0 and 1, in μB | Bader charges likewise", "nearest_atoms": ["O1 | -0.21 -0.10 -1.17 | 0.00 -0.02 0.01 | 0.02 0.00 | -0.70 -0.71", "Li1 | 0.71 0.35 0.41 | 0.00 0.07 0.00 | 0.00 0.00 | 0.89 0.89", "Li2 | -1.03 -0.58 2.72 | 0.01 0.00 -0.01 | 0.00 0.00 | 0.90 0.89", "O2 | -1.02 -0.57 -0.04 | -0.01 -0.01 0.01 | 0.00 0.00 | -0.77 -0.78", "O3 | 2.32 -0.58 0.44 | 0.00 0.00 -0.01 | 0.00 0.00 | -1.37 -1.37", "O4 | -1.02 -0.58 4.62 | -0.03 -0.02 -0.02 | 0.00 0.00 | -1.33 -1.33", "O5 | 0.67 0.46 2.34 | 0.00 -0.06 0.06 | 0.03 0.00 | -1.39 -1.41", "O6 | 0.69 2.29 0.14 | -0.03 0.02 0.28 | 0.78 0.00 | -0.84 -1.37", "O7 | -1.14 -2.46 2.10 | -0.01 -0.01 0.00 | 0.00 0.00 | -1.36 -1.36", "O8 | -2.71 0.28 2.08 | -0.01 0.00 0.01 | 0.00 0.00 | -1.36 -1.36", "In1 | -1.22 -0.69 -2.98 | 0.00 0.00 0.01 | 0.00 0.00 | 1.98 1.97", "In2 | 2.31 -0.71 -3.01 | 0.00 0.00 -0.01 | 0.00 0.00 | 1.94 1.94", "In3 | 0.53 2.39 -3.10 | 0.00 0.00 0.08 | 0.00 0.00 | 1.94 1.94", "O9 | 2.11 1.23 -3.82 | -0.01 0.01 0.02 | 0.00 0.00 | -1.28 -1.28", "Ga1 | 0.61 2.23 2.78 | 0.03 0.02 -0.26 | 0.00 0.00 | 1.96 1.99", "Ga2 | 2.32 3.27 0.06 | -0.09 -0.05 0.06 | 0.01 0.00 | 2.00 1.99", "Zn1 | -1.10 3.23 0.01 | 0.08 -0.04 0.02 | 0.01 0.00 | 1.37 1.36", "O10 | 2.12 3.15 2.17 | 0.13 0.06 0.11 | 0.06 0.00 | -1.31 -1.34", "O11 | 0.60 2.28 4.62 | 0.01 0.01 -0.13 | 0.00 0.00 | -1.34 -1.33", "Zn2 | 3.90 2.29 2.66 | 0.03 -0.01 0.02 | 0.00 0.00 | 1.35 1.35", "O12 | 2.15 -0.64 -6.24 | 0.00 0.01 0.05 | 0.00 0.00 | -1.34 -1.34", "Ga3 | 2.16 -0.63 -8.49 | 0.01 0.00 -0.07 | 0.00 0.00 | 1.99 1.98"]}, "curves_in_HSE06": {"columns": "x | Q in u½Å | the cell's energy in eV above its own minimum, of Li_Zn–Li_Zn(+1) | of Li_Zn–Li_Zn(0). Brackets mark a point that the curve leaves out, as one charge's electrons are changing their state there or before it, and a dash one that wasn't obtained.", "points": ["-1.46 | -5.96 | 2.608 | 5.570", "-1.09 | -4.44 | 1.409 | 4.001", "-0.73 | -2.97 | 0.612 | 2.766", "-0.38 | -1.54 | 0.158 | 1.802", "0.00 | 0.00 | 0.000 | 1.002", "0.25 | 1.02 | 0.063 | 0.595", "0.50 | 2.04 | 0.236 | 0.284", "0.75 | 3.06 | (0.467) | 0.078", "1.00 | 4.08 | (0.537) | 0.000", "1.34 | 5.49 | (0.736) | 0.203", "1.57 | 6.41 | (1.183) | 0.659", "1.78 | 7.27 | (1.985) | 1.472", "1.97 | 8.03 | (3.189) | 2.687"]}, "host_crystal": {"primitive_cell_Å": ["6.6346 0.0248 0.0275", "-1.6479 2.8543 0.0000", "1.6985 0.9806 8.6074"], "supercell_matrix": [[-2, -3, 1], [0, 3, -1], [-1, -3, -1]], "nearest_image_Å": 13.2, "means_over_directions_in_r²SCAN": {"optical_permittivity": 4.05, "static_permittivity": 11.9, "mean_longitudinal_optical_phonon_meV": 70}, "masses_of_one_band_and_valley_in_HSE06": {"electron": {"density_of_states": 0.25, "harmonic_mean": 0.25}, "hole": {"density_of_states": 2.1, "harmonic_mean": 1.7}}}, "notes_on_the_results": {"notes_with_values_in_HSE06_unless_they_name_another_method": ["In HSE06 the carrier changes its orbital on the defect between the minima. The curves keep to one orbital, so barriers beyond that change are less sure.", "In r²SCAN a carrier spread over the cell on relaxing, so there are no values."]}, "run_times": ["HSE06 relaxation and search for lower electronic states in our DFT code, 3 runs (168 atoms): 24 to 46 s each on one H100.", "HSE06 in our DFT code: both charges' relaxations, the points of both curves, and the searches for lower electronic states (168 atoms): 270 s on one H100.", "HSE06 relaxation of the perfect supercell, and band edges in the primitive cell, in our DFT code (168 atoms): 20 s on one H200.", "HSE06 electron–phonon couplings with the band edges in our DFT code (168 atoms): 116 s on one H100.", "DD-r²SCAN in our DFT code: both charges' relaxations, the points of both curves, and the searches for lower electronic states (168 atoms): 340 s on one H100.", "DD-r²SCAN relaxation of the perfect supercell, and band edges in the primitive cell, in our DFT code (168 atoms): 27 s on one H200.", "HISS in our DFT code: both charges' relaxations, the points of both curves, and the searches for lower electronic states (168 atoms): 353 s on one H100.", "HISS relaxation of the perfect supercell, and band edges in the primitive cell, in our DFT code (168 atoms): 41 s on one H200.", "r²SCAN in our DFT code: both charges' relaxations, the points of both curves, and the searches for lower electronic states (168 atoms): 926 s on 32 vCPUs (AMD EPYC 9755).", "r²SCAN relaxation of the perfect supercell, and band edges in the primitive cell, in our DFT code (168 atoms): 18 s on 32 vCPUs (AMD EPYC)."]}